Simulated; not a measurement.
{"formula": "LaRhPdSn2", "space_group": "P4/nmm", "property": "optical response and colour of a metal", "method": {"name": "r²SCAN", "program": "dft", "known_error": "In our tests on 21 metals, its reflectance near 633 nm missed the measured one by 4 percentage points in the median, but by 19 to 28 in copper, TiN and AuAl₂, and in an earlier test by 38 in VN."}, "notes": ["The spectrum is that of independent particles, without local fields or spin–orbit coupling. The free electrons' damping isn't calculated, but taken as 0.1 eV. The transitions between bands are smeared by 0.1 eV, and their lifetimes, which would smooth peaks and dips, are left out.", "A reflectance is a flat surface's at normal incidence, and the colour is that of its mirror reflection in daylight. They and ε are means over polarisations. The film is free-standing and has that mean ε, and the sunlight is AM1.5G. The sphere is far smaller than the wavelength, and a value for a range is a mean over photon energy.", "r²SCAN misplaces the f levels of La, so the transitions from or to them are unreliable.", "The lowest plasmon is taken as the first energy at which ε₁ rises through zero with an ε₂ under 2, or under 5 if that zero is sharp. The strongest peak of energy loss can lie far higher. Over 8 eV ε₁ often grazes zero, so the plasmon can be many eV wide, and another zero could have counted. Its energy hasn't been tested against measurement."], "caution": "The crystal's structure or ground state is in some doubt; see the notes after the results.", "structure": {"origin_choice": 2, "cell": {"a": 4.497, "c": 10.988}, "sites": [["La", "2c", 0.25, 0.25, 0.2439], ["Rh", "2a", 0.75, 0.25, 0], ["Pd", "2c", 0.25, 0.25, 0.6363], ["Sn", "2b", 0.75, 0.25, 0.5], ["Sn", "2c", 0.25, 0.25, 0.8755]], "relaxed_in": "r²SCAN", "starting_structure": "a calculated one from the Open Quantum Materials Database"}, "values": {"unscreened_plasma_energy_of_free_electrons_eV": 4.06, "least_unscreened_plasma_energy_over_polarisations_eV": 3.14, "polarisation_of_plasmon_and_onset": "across c", "lowest_plasmon_eV": 12.59, "interband_onset_eV": null, "reflectance_percent": {"450 nm": 40, "550 nm": 53, "633 nm": 55, "650 nm": 55}, "permittivity_at_633_nm": {"ε1": -3.9, "ε2": 17}, "interband_ε2": {"0.5 eV": 57, "0.75 eV": 38, "1 eV": 24, "1.25 eV": 21, "1.5 eV": 21, "2 eV": 16, "3 eV": 9.9, "5 eV": 7.3}, "plasmonic_quality_−ε1/ε2_at_633_nm": 0.24, "colour_CIELAB": {"L*": 77, "a*": -1, "b*": 11, "C*": 11}, "sunlight_absorbed_by_an_opaque_piece_percent": 44, "daylight_through_a_10_nm_film_percent": 33, "width_of_hyperbolic_range_eV": 0.0, "absorption_of_a_small_sphere_in_water_um2_per_um3": {"400 to 700 nm": 21, "700 to 1350 nm": 6.7}, "mean_interband_ε2_from_800_to_2500_nm": 30}, "ground_state": {"method": "r²SCAN", "program": "dft", "energy_above_hull_meV_per_atom": 9, "magnetic_order": "none"}, "notes_on_the_results": {"notes": ["The free electrons' plasma energy is 4.06 eV (4.4 across c and 3.1 along c). The plasmon is given for light polarised across c, where the crystal conducts best. That polarisation's ε₁ first rises through zero at 1.28 eV, but with an ε₂ of 22 that is too damped to count as a plasmon. The lowest zero that is sharp, or has little loss, is the plasmon at 12.59 eV.", "For light polarised across c, the ε₂ of the transitions between bands is already over 1 at 0.3 eV, the lowest energy that is looked at, so no onset is given. A clear window, in which it stays under 1 just above the plasmon, is looked for only where the plasmon lies under 5 eV.", "At 633 nm, by axis, ε is −5.4 + 19i across c and −0.94 + 12i along c. Depending on the polarisation, it reflects 59% across c and 47% along c, a contrast of 12 points.", "The absorption of a small sphere of it in water has no strong, clear peak between 0.5 and 5 eV, but rises to 59 μm² per μm³ by 5 eV. The sphere's plasmon needs ε₁ near −3.5 and a small ε₂.", "From 2.06 eV to 3.49 eV, ε₁ is negative for one polarisation and positive for another, and that is the widest of several such stretches. But to count as hyperbolic it has to be larger in size than ε₂ in both, and no such range is 0.05 eV wide. Within that stretch it comes nearest at 2.44 eV, where ε is −4.4 + 10i across c and 3.5 + 9.9i along c.", "The remaining notes are on the crystal's structure and ground state.", "The crystal lies 9 meV per atom above another structure of this formula, one from OQMD in space group P2_1/m."]}, "run_times": {"this_property": ["r²SCAN single point with independent-particle optics (10 atoms, 256 k-points, 128-point k-mesh for the optics, 183 bands, k·p interpolation between the k-points): 3.4 min on 4 vCPUs (Intel Xeon)."]}}